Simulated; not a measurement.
{"formula": "Li3SmTe3", "space_group": "R-3", "property": "electric field gradients and quadrupole couplings", "method": {"name": "r²SCAN+rVV10", "program": "our DFT code", "known_error": "In our tests on 74 crystals, 83 quadrupole couplings of various elements lay typically 10% from the measured ones, and within 25% four times in five, though small ones can be far off."}, "notes": ["The gradients are for atoms at rest. Vzz is the tensor's principal value of largest size. A coupling is the size of eQVzz/h, for the isotope's tabulated quadrupole moment Q (Stone, IAEA, INDC(NDS)-0833, 2021).", "Spin–orbit coupling is left out, which can move the gradients at and beside Te. In our tests it moved some heavy elements' by next to nothing, and Bi's in Bi₂Se₃ by over half.", "Any hyperfine field from the 4f moments of Sm is left out.", "The remaining notes are on the crystal's structure and ground state.", "Sm is calculated as trivalent, with its 4f electrons held in the core, so their moment and levels are left out. Its PAW file is pslibrary's, regenerated with an added f projector that was set by agreement with VASP.", "Sm's empty 4f level may really lie below the conduction band, and narrow the gap.", "The gap in r²SCAN+rVV10 is usually too narrow, unless a real 4f level lies inside it.", "With spin–orbit coupling a gap in r²SCAN+rVV10 is usually too narrow, so it needn't be nearer the real one than the gap without.", "The ground state's values with spin–orbit coupling are our DFT code's without it, plus the changes that VASP finds in r²SCAN, since our DFT code can't add it with our PAW files that hold 4f electrons in the core."], "caution": "Some of these results are doubtful; see the notes after them.", "structure": {"cell": {"a": 7.886, "c": 21.853}, "sites": [["Li", "18f", 0.0059, 0.317, 0.1221], ["Sm", "6c", 0, 0, 0.3342], ["Te", "18f", 0.0031, 0.3525, 0.9176]], "relaxed_in": "r²SCAN+rVV10", "starting_structure": "a calculated one from the Alexandria database"}, "values": {"sites": {"Li": {"Vzz_1e21_V_per_m2": -0.019, "asymmetry": 0.45, "Vzz_axis": "at 54° to its shortest bond (to Te)", "isotope": "7Li", "quadrupole_coupling_size_MHz": 0.018, "highest_NQR_line_MHz": 0.01}, "Sm": {"Vzz_1e21_V_per_m2": null}, "Te": {"Vzz_1e21_V_per_m2": -4.27, "asymmetry": 0.81}}}, "ground_state": {"method": "r²SCAN+rVV10", "program": "our DFT code", "energy_above_hull_meV_per_atom": 27, "magnetic_order_without_4f_moments": "none"}, "notes_on_the_results": {"notes": ["In 10²¹ V/m², Vzz comes out as −0.67 (asymmetry 0.00) at Sm. That isn't given as a value, since the 4f electrons are frozen as a round shell, which leaves out their own gradient.", "Where the asymmetry is near 1, Vzz's sign and axis say little.", "The remaining notes are on the crystal's structure and ground state.", "The ground state's band edges weren't searched for again with spin–orbit coupling, so its gap with that may be too wide."]}, "run_times": {"this_property": ["Our DFT code, r²SCAN+rVV10 single point with electric field gradients (14 atoms, 100 k-points): 10 s on 16 vCPUs (Intel Xeon)."]}}